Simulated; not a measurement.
{"series": "Ions by the loss of Cp from FeCpH(CO)ₙ, in the gas", "what_changes": "the number of CO ligands, n", "about": "These values are gathered from the members' own records, and the series may have further members that aren't given here. A pair of members is compared in the methods that have both. The methods disagree on it if two put it in opposite orders, each by more than any stated margin, and it's otherwise too close to tell if one is within that margin. Signs are counted likewise. A percentage is null where the mean size is within the margin. Agreement between methods doesn't show that they're right.", "quantities": [{"quantity": "the threshold at 0 K of dissociative attachment, with the electron on what is lost, in eV", "methods_and_checks": ["A threshold is the least energy that an electron has to bring for the parts at rest, with no barrier or resonance calculated, and a negative one means that the step gives out energy. Single points in PySCF, in a triple-zeta basis with diffuse functions (quadruple zeta for CCSD(T)), on ωB97X-D3(BJ) structures, with a shared spin–orbit shift and, unless the value is vertical, zero-point energy. A member may never have been made. Each ion has the lowest form that any start reached. Other isomers weren't searched for, and may lie lower. Thresholds of attachment aren't checked against measurements."], "members": [{"member": "e⁻ + FeCpH → FeH + Cp⁻", "note": "ωB97M-V is 0.49 eV from CCSD(T) for this value, so the main value is unsure. In the reference determinant of CCSD(T), FeH is a mixture of spins (⟨S²⟩ is 4.38, against 3.75 for a pure quartet), which makes CCSD(T) and B2GP-PLYP-D3(BJ) less sure.", "ωB97M-V": 1.77, "PBE0-D3(BJ)": 1.95, "r²SCAN-D4": 1.99, "B2GP-PLYP-D3(BJ)": 2.14, "CCSD(T)": 2.26}, {"member": "e⁻ + FeCpH(CO) → FeH(CO) + Cp⁻", "note": "ωB97M-V is 0.38 eV from CCSD(T) for this value, so the main value is unsure. In the reference determinant of B2GP-PLYP-D3(BJ), FeH(CO) is a mixture of spins (⟨S²⟩ is 4.07, against 3.75 for a pure quartet), which makes B2GP-PLYP-D3(BJ) less sure.", "ωB97M-V": 1.35, "PBE0-D3(BJ)": 1.24, "r²SCAN-D4": 1.62, "B2GP-PLYP-D3(BJ)": 1.27, "CCSD(T)": 1.73}, {"member": "e⁻ + FeCpH(CO)2 → FeH(CO)2 + Cp⁻", "note": "The methods disagree on the spin of FeH(CO)2: the doublet is lower in r²SCAN-D4 and B2GP-PLYP-D3(BJ), by up to 0.33 eV. The relaxed FeH(CO)2 is taken as the quartet in every method. The double hybrid lies 0.67 eV outside the other functionals' range for this value. Either side may be wrong, as where one determinant describes a species badly. Its own record has more doubts.", "ωB97M-V": 2.17, "PBE0-D3(BJ)": 2.18, "r²SCAN-D4": 2.93, "B2GP-PLYP-D3(BJ)": 3.61}], "agreement": {"margin": 0.05, "all methods": {"on_each_member's_sign": {"agree": 3, "disagree": 0}, "on_each_pair's_order": {"agree": 3, "disagree": 0}}, "PBE0-D3(BJ) against ωB97M-V": {"on_each_member's_sign": {"agree": 3, "disagree": 0}, "on_each_pair's_order": {"agree": 3, "disagree": 0}, "mean_difference": 0.0267, "mean_absolute_difference_as_percent_of_the_mean_size": 5.7, "mean_absolute_difference_in_changes_between_members_as_percent_of_their_mean_size": 35.4}, "r²SCAN-D4 against ωB97M-V": {"on_each_member's_sign": {"agree": 3, "disagree": 0}, "on_each_pair's_order": {"agree": 3, "disagree": 0}, "mean_difference": 0.417, "mean_absolute_difference_as_percent_of_the_mean_size": 23.6, "mean_absolute_difference_in_changes_between_members_as_percent_of_their_mean_size": 65.9}, "B2GP-PLYP-D3(BJ) against ωB97M-V": {"on_each_member's_sign": {"agree": 3, "disagree": 0}, "on_each_pair's_order": {"agree": 3, "disagree": 0}, "mean_difference": 0.577, "mean_absolute_difference_as_percent_of_the_mean_size": 35.7, "mean_absolute_difference_in_changes_between_members_as_percent_of_their_mean_size": 185.4}, "CCSD(T) against ωB97M-V": {"on_each_member's_sign": {"agree": 2, "disagree": 0}, "on_each_pair's_order": {"agree": 1, "disagree": 0}, "mean_difference": 0.435, "mean_absolute_difference_as_percent_of_the_mean_size": 27.9, "mean_absolute_difference_in_changes_between_members_as_percent_of_their_mean_size": 26.2}}}, {"quantity": "the threshold at 0 K of dissociative ionisation, in eV", "methods_and_checks": ["A threshold is the least energy that an electron has to bring for the parts at rest, with no barrier or resonance calculated, and a negative one means that the step gives out energy. Single points in PySCF, in a triple-zeta basis with diffuse functions (quadruple zeta for CCSD(T)), on ωB97X-D3(BJ) structures, with a shared spin–orbit shift and, unless the value is vertical, zero-point energy. A member may never have been made. Each ion has the lowest form that any start reached. Other isomers weren't searched for, and may lie lower. The check that follows covers only the members that are marked as within it. On 16 measured thresholds of dissociative ionisation (of halomethanes, three hydrides and three carbonyls), ωB97M-V is off by a mean of 0.25 eV (2.1%), which passes the limit of 3% that was set beforehand, as do its trends."], "members": [{"member": "e⁻ + FeCpH → FeH⁺ + Cp + 2 e⁻", "ωB97M-V": 11.17, "PBE0-D3(BJ)": 11.15, "r²SCAN-D4": 11.36, "B2GP-PLYP-D3(BJ)": 11.18, "CCSD(T)": 11.47}, {"member": "e⁻ + FeCpH(CO) → FeH(CO)⁺ + Cp + 2 e⁻", "note": "ωB97M-V is 0.55 eV from CCSD(T) for this value, so the main value is unsure. CCSD(T) is unsure, since its triples move it by 1.14 eV for this value.", "ωB97M-V": 10.78, "PBE0-D3(BJ)": 10.86, "r²SCAN-D4": 11.63, "B2GP-PLYP-D3(BJ)": 11.11, "CCSD(T)": 11.33}, {"member": "e⁻ + FeCpH(CO)2 → FeH(CO)2⁺ + Cp + 2 e⁻", "note": "The quintet of FeH(CO)2⁺ lies too close to its triplet to be sure of its spin. In the reference determinant of B2GP-PLYP-D3(BJ), FeH(CO)2⁺ is a mixture of spins (⟨S²⟩ is 2.18, against 2.00 for a pure triplet), which makes B2GP-PLYP-D3(BJ) less sure. Its own record has more doubts.", "ωB97M-V": 11.27, "PBE0-D3(BJ)": 11.37, "r²SCAN-D4": 12.16, "B2GP-PLYP-D3(BJ)": 12.62}], "agreement": {"margin": 0.05, "all methods": {"on_each_member's_sign": {"agree": 3, "disagree": 0}, "on_each_pair's_order": {"agree": 2, "disagree": 1}}, "PBE0-D3(BJ) against ωB97M-V": {"on_each_member's_sign": {"agree": 3, "disagree": 0}, "on_each_pair's_order": {"agree": 3, "disagree": 0}, "mean_difference": 0.0533, "mean_absolute_difference_as_percent_of_the_mean_size": 0.6, "mean_absolute_difference_in_changes_between_members_as_percent_of_their_mean_size": 24.5}, "r²SCAN-D4 against ωB97M-V": {"on_each_member's_sign": {"agree": 3, "disagree": 0}, "on_each_pair's_order": {"agree": 2, "disagree": 1}, "mean_difference": 0.643, "mean_absolute_difference_as_percent_of_the_mean_size": 5.8, "mean_absolute_difference_in_changes_between_members_as_percent_of_their_mean_size": 142.9}, "B2GP-PLYP-D3(BJ) against ωB97M-V": {"on_each_member's_sign": {"agree": 3, "disagree": 0}, "on_each_pair's_order": {"agree": 3, "disagree": 0}, "mean_difference": 0.563, "mean_absolute_difference_as_percent_of_the_mean_size": 5.1, "mean_absolute_difference_in_changes_between_members_as_percent_of_their_mean_size": 273.5}, "CCSD(T) against ωB97M-V": {"on_each_member's_sign": {"agree": 2, "disagree": 0}, "on_each_pair's_order": {"agree": 1, "disagree": 0}, "mean_difference": 0.425, "mean_absolute_difference_as_percent_of_the_mean_size": 3.9, "mean_absolute_difference_in_changes_between_members_as_percent_of_their_mean_size": 64.1}}}, {"quantity": "the threshold at 0 K of dissociative attachment, with the electron on what remains, in eV", "methods_and_checks": ["A threshold is the least energy that an electron has to bring for the parts at rest, with no barrier or resonance calculated, and a negative one means that the step gives out energy. Single points in PySCF, in a triple-zeta basis with diffuse functions (quadruple zeta for CCSD(T)), on ωB97X-D3(BJ) structures, with a shared spin–orbit shift and, unless the value is vertical, zero-point energy. A member may never have been made. Each ion has the lowest form that any start reached. Other isomers weren't searched for, and may lie lower. Thresholds of attachment aren't checked against measurements."], "members": [{"member": "e⁻ + FeCpH → FeH⁻ + Cp", "ωB97M-V": 2.86, "PBE0-D3(BJ)": 2.86, "r²SCAN-D4": 2.76, "B2GP-PLYP-D3(BJ)": 3.13, "CCSD(T)": 3.14}, {"member": "e⁻ + FeCpH(CO) → FeH(CO)⁻ + Cp", "note": "In ωB97M-V, FeH(CO)⁻ is a mixture of spins (⟨S²⟩ is 2.57, against 2.00 for a pure triplet), and no energy is corrected for that.", "ωB97M-V": 2.29, "PBE0-D3(BJ)": 2.17, "r²SCAN-D4": 2.41, "B2GP-PLYP-D3(BJ)": 2.88, "CCSD(T)": 2.48}, {"member": "e⁻ + FeCpH(CO)2 → FeH(CO)2⁻ + Cp", "note": "The double hybrid lies 1.37 eV outside the other functionals' range for this value. Either side may be wrong, as where one determinant describes a species badly. In ωB97M-V, FeH(CO)2⁻ is a mixture of spins (⟨S²⟩ is 2.54, against 2.00 for a pure triplet), and no energy is corrected for that.", "ωB97M-V": 2.47, "PBE0-D3(BJ)": 2.21, "r²SCAN-D4": 2.43, "B2GP-PLYP-D3(BJ)": 3.84}], "agreement": {"margin": 0.05, "all methods": {"on_each_member's_sign": {"agree": 3, "disagree": 0}, "on_each_pair's_order": {"agree": 1, "disagree": 1, "too_close_to_tell": 1}}, "PBE0-D3(BJ) against ωB97M-V": {"on_each_member's_sign": {"agree": 3, "disagree": 0}, "on_each_pair's_order": {"agree": 2, "disagree": 0, "too_close_to_tell": 1}, "mean_difference": -0.127, "mean_absolute_difference_as_percent_of_the_mean_size": 5.0, "mean_absolute_difference_in_changes_between_members_as_percent_of_their_mean_size": 45.6}, "r²SCAN-D4 against ωB97M-V": {"on_each_member's_sign": {"agree": 3, "disagree": 0}, "on_each_pair's_order": {"agree": 2, "disagree": 0, "too_close_to_tell": 1}, "mean_difference": -0.00667, "mean_absolute_difference_as_percent_of_the_mean_size": 3.4, "mean_absolute_difference_in_changes_between_members_as_percent_of_their_mean_size": 38.6}, "B2GP-PLYP-D3(BJ) against ωB97M-V": {"on_each_member's_sign": {"agree": 3, "disagree": 0}, "on_each_pair's_order": {"agree": 2, "disagree": 1}, "mean_difference": 0.743, "mean_absolute_difference_as_percent_of_the_mean_size": 29.3, "mean_absolute_difference_in_changes_between_members_as_percent_of_their_mean_size": 193.0}, "CCSD(T) against ωB97M-V": {"on_each_member's_sign": {"agree": 2, "disagree": 0}, "on_each_pair's_order": {"agree": 1, "disagree": 0}, "mean_difference": 0.235, "mean_absolute_difference_as_percent_of_the_mean_size": 9.1, "mean_absolute_difference_in_changes_between_members_as_percent_of_their_mean_size": 15.8}}}]}